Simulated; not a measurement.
{"formula": "SbPO2Cl6", "space_group": "P2_1/c", "property": "Bader charges", "method": {"name": "r²SCAN+rVV10, with Bader's analysis of the density", "program": "our DFT code", "known_error": "In our tests on over 100 crystals, our DFT code's and VASP's mean charges of an element differed by 0.01 e in the median, and by about 0.3 e at most, in perchlorates, where our DFT code's match a calculation with all the electrons."}, "notes": ["Sites are numbered by element in the order of the structure's list, and are given only where an element's atoms differ by 0.05 e or more.", "A Bader charge is not an oxidation state: in a salt it's usually smaller, and in an alloy it also counts how the atoms share the space.", "Our own script averages the atoms' charges, and gives any maximum of the density on a bond between two like atoms of a non-metal or metalloid to those atoms.", "The values leave out spin–orbit coupling.", "The remaining notes are on the crystal's structure and ground state.", "In a crystal of molecules, the gap in r²SCAN+rVV10 was typically 35 to 45% narrower than by G₀W₀ in our tests."], "structure": {"cell": {"a": 8.545, "b": 11.162, "c": 10.818, "beta": 108.53}, "sites": [["Sb", "4e", 0.1941, 0.0399, 0.2338], ["P", "4e", 0.1972, 0.5978, 0.4558], ["O", "4e", 0.0184, 0.6242, 0.3815], ["O", "4e", 0.228, 0.4981, 0.5555], ["Cl", "4e", 0.0406, 0.6374, 0.7105], ["Cl", "4e", 0.1351, 0.0936, 0.4233], ["Cl", "4e", 0.2955, 0.7498, 0.5372], ["Cl", "4e", 0.3183, 0.2217, 0.2169], ["Cl", "4e", 0.3192, 0.5533, 0.3349], ["Cl", "4e", 0.4463, 0.5554, 0.8375]], "relaxed_in": "r²SCAN+rVV10", "starting_structure": "a calculated one from the Materials Project"}, "values": {"mean_charges_e": {"Sb": 2.61, "P": 3.51, "O": -1.47, "Cl": -0.53}, "charges_of_unlike_sites_e": {"Cl1": -0.5, "Cl2": -0.49, "Cl3": -0.6, "Cl4": -0.48, "Cl5": -0.6, "Cl6": -0.5}, "mean_basin_volumes_Å3": {"Sb": 11.2, "P": 4.0, "O": 15.1, "Cl": 31.8}}, "ground_state": {"method": "r²SCAN+rVV10", "program": "our DFT code", "energy_above_hull_meV_per_atom": 0, "magnetic_order": "none"}, "notes_on_the_results": {"notes": ["The basins leave out 3% of the cell, where the density is under 0.001 electrons per bohr³."]}, "run_times": {"this_property": ["Our DFT code, r²SCAN+rVV10 single point with Bader charges (40 atoms, 48 k-points): 50 s on 16 vCPUs (Intel Xeon)."]}}